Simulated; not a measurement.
{"formula": "TlNdP2S7", "space_group": "P2_1/c", "property": "Bader charges", "method": {"name": "r²SCAN+rVV10, with Bader's analysis of the density", "program": "our DFT code", "known_error": "In our tests on ten compounds of lanthanides with 4f in the core, our DFT code's charge on the lanthanide was 0.03 to 0.08 e higher than VASP's, and no other element's differed by more."}, "notes": ["Sites are numbered by element in the order of the structure's list, and are given only where an element's atoms differ by 0.05 e or more.", "A Bader charge is not an oxidation state: in a salt it's usually smaller, and in an alloy it also counts how the atoms share the space.", "Our own script averages the atoms' charges, and gives any maximum of the density on a bond between two like atoms of a non-metal or metalloid to those atoms.", "The values leave out spin–orbit coupling.", "The remaining notes are on the crystal's structure and ground state.", "Nd is calculated as trivalent, with its 4f electrons held in the core, so their moment and levels are left out. Its PAW file is pslibrary's, regenerated with an added f projector that was set by agreement with VASP.", "The gap in r²SCAN+rVV10 is usually too narrow, but the 4f levels that are left out, above all Pr's and Tb's, can really lie inside a wide gap, and make the real one narrower still.", "The ground state's values with spin–orbit coupling are our DFT code's without it, plus the changes that VASP finds in r²SCAN, since our DFT code can't add it with our PAW files that hold 4f electrons in the core."], "structure": {"cell": {"a": 9.633, "b": 12.268, "c": 9.019, "beta": 90.37}, "sites": [["Tl", "4e", 0.1056, 0.1898, 0.1262], ["Nd", "4e", 0.3551, 0.643, 0.6075], ["P", "4e", 0.2213, 0.5991, 0.9768], ["P", "4e", 0.3124, 0.0384, 0.8003], ["S", "4e", 0.1228, 0.7048, 0.1115], ["S", "4e", 0.1249, 0.5544, 0.789], ["S", "4e", 0.1597, 0.523, 0.4278], ["S", "4e", 0.2476, 0.0569, 0.5764], ["S", "4e", 0.3503, 0.1959, 0.8547], ["S", "4e", 0.4093, 0.6652, 0.9285], ["S", "4e", 0.4819, 0.5596, 0.3181]], "relaxed_in": "r²SCAN+rVV10", "starting_structure": "a calculated one from the Materials Project"}, "values": {"mean_charges_e": {"Tl": 0.7, "Nd": 1.98, "P": 1.63, "S": -0.85}, "charges_of_unlike_sites_e": {"P1": 1.66, "P2": 1.6, "S1": -0.89, "S2": -0.89, "S3": -0.9, "S4": -0.6, "S5": -0.85, "S6": -0.91, "S7": -0.89}, "mean_basin_volumes_Å3": {"Tl": 30.9, "Nd": 18.8, "P": 10.0, "S": 28.1}}, "ground_state": {"method": "r²SCAN+rVV10", "program": "our DFT code", "energy_above_hull_meV_per_atom": 0, "magnetic_order_without_4f_moments": "none"}, "run_times": {"this_property": ["Our DFT code, r²SCAN+rVV10 single point with Bader charges (44 atoms, 36 k-points): 42 s on 16 vCPUs (AMD EPYC)."]}}